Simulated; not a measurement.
{"formula": "Sr2Ca2P2O", "space_group": "I4/mmm", "property": "Bader charges", "method": {"name": "r²SCAN, with Bader's analysis of the density", "program": "our DFT code", "known_error": "In our tests on over 100 crystals, our DFT code's and VASP's mean charges of an element differed by 0.01 e in the median, and by about 0.3 e at most, in perchlorates, where our DFT code's match a calculation with all the electrons."}, "notes": ["A Bader charge is not an oxidation state: in a salt it's usually smaller, and in an alloy it also counts how the atoms share the space.", "Our own script averages the atoms' charges, and gives any maximum of the density on a bond between two like atoms of a non-metal or metalloid to those atoms.", "The remaining notes are on the crystal's structure and ground state.", "The gap in r²SCAN is typically 20 to 30% too narrow, by our tests."], "values": {"mean_charges_e": {"Sr": 1.44, "Ca": 1.43, "P": -2.11, "O": -1.53}, "mean_basin_volumes_Å3": {"Sr": 20.5, "Ca": 12.9, "P": 41.3, "O": 15.0}}, "structure": {"cell": {"a": 4.56, "c": 15.808}, "sites": [["Sr", "4e", 0, 0, 0.1716], ["Ca", "4c", 0, 0.5, 0], ["P", "4e", 0, 0, 0.369], ["O", "2a", 0, 0, 0]], "relaxed_in": "r²SCAN", "starting_structure": "a calculated one, made by putting other elements into a structure from the Materials Project or the Crystallography Open Database and relaxing it with the learned potential PET-OMat"}, "ground_state": {"method": "r²SCAN", "program": "our DFT code", "energy_above_hull_meV_per_atom": 0, "magnetic_order": "none"}, "run_times": {"this_property": ["Our DFT code, r²SCAN single point with Bader charges (7 atoms, 243 k-points): 8 s on 4 vCPUs (AMD EPYC)."]}}